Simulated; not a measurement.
{"formula": "Hf2Zr3Al", "space_group": "Pmc2_1", "property": "Bader charges", "method": {"name": "r²SCAN, with Bader's analysis of the density", "program": "our DFT code", "known_error": "In our tests on over 100 crystals, our DFT code's and VASP's mean charges of an element differed by 0.01 e in the median, and by about 0.3 e at most, in perchlorates, where our DFT code's match a calculation with all the electrons."}, "notes": ["Sites are numbered by element in the order of the structure's list, and are given only where an element's atoms differ by 0.05 e or more.", "A Bader charge is not an oxidation state: in a salt it's usually smaller, and in an alloy it also counts how the atoms share the space.", "Our own script averages the atoms' charges, and gives any maximum of the density on a bond between two like atoms of a non-metal or metalloid to those atoms.", "Electrons between the atoms, as in an electride, count as an atom's unless the density has a maximum there.", "The values leave out spin–orbit coupling."], "structure": {"cell": {"a": 5.061, "b": 9.35, "c": 5.53}, "sites": [["Hf", "2a", 0, 0.0866, 0], ["Hf", "2b", 0.5, 0.2639, 0.1427], ["Zr", "2a", 0, 0.2478, 0.4989], ["Zr", "2a", 0, 0.4343, 0.9329], ["Zr", "2b", 0.5, 0.0854, 0.6677], ["Al", "2b", 0.5, 0.4171, 0.6267]], "relaxed_in": "r²SCAN", "starting_structure": "a calculated one from the Alexandria database"}, "values": {"mean_charges_e": {"Hf": -0.15, "Zr": 0.43, "Al": -0.99}, "charges_of_unlike_sites_e": {"Hf1": -0.28, "Hf2": -0.01, "Zr1": 0.27, "Zr2": 0.54, "Zr3": 0.46}, "mean_basin_volumes_Å3": {"Hf": 23.9, "Zr": 20.0, "Al": 22.9}}, "ground_state": {"method": "r²SCAN", "program": "our DFT code", "energy_above_hull_meV_per_atom": 84, "magnetic_order": "none"}, "run_times": {"this_property": ["Our DFT code, r²SCAN single point with Bader charges (12 atoms, 336 k-points): 27 s on 16 vCPUs (AMD EPYC)."]}}